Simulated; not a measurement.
{"series": "dissociative adsorption, as the face changes (reaction: SiHCl₃(g) → SiHCl₂* + Cl*; crystal: Si; cover of the other sites: H; site's atoms: Si and Ge)", "what_changes": "the face", "about": "These values are gathered from the members' own records, and the series may have further members that aren't given here. A pair of members is compared in the methods that have both. The methods disagree on it if two put it in opposite orders, each by more than any stated margin, and it's otherwise too close to tell if one is within that margin. Signs are counted likewise. A percentage is null where the mean size is within the margin. Agreement between methods doesn't show that they're right.", "quantities": [{"quantity": "the barrier from the lowest earlier minimum on the surface to the saddle, in eV", "methods_and_checks": [{"for": ["(001)-2×1 with rebonded SB steps, at two neighbouring rebonded atoms at a step's foot (bare Si and bare Ge)", "(001)-2×1, at the two atoms of one dimer (bare Si and bare Ge)"], "about": "Plane-wave PAW DFT on slabs in the DFT code, with no zero-point terms. A learned potential proposed the structures, r²SCAN+rVV10 converged them, and any other method is a single point on those. This sort of step missed our check against measurements. Against 3 measured activation energies of hydrides' and HCl's sticking on Si(001) and Ge(001), with zero-point terms added and the lowest of our mechanisms for each, r²SCAN+rVV10 was off by 0.33 eV on average (98% of their mean size), and too low in each. On the same structures the error was 0.26 eV (77%) in HSE06-D3(BJ), 0.21 eV (62%) in rev-vdW-DF2, 0.19 eV (57%) in RPBE. An apparent activation energy of sticking is only a rough measure of the saddle's energy from the gas. RPBE has no dispersion term, so can put a state that dispersion binds, as it does a large adsorbed molecule, far too high. The methods' agreement is therefore also counted without it."}, {"for": ["(110), at two bonded surface atoms (bare Si and bare Ge)"], "about": "Plane-wave PAW DFT on slabs in the DFT code, with no zero-point terms. A learned potential proposed the structures, r²SCAN+rVV10 converged them, and any other method is a single point on those. This sort of step missed our check against measurements. Against 3 measured activation energies of hydrides' and HCl's sticking on Si(001) and Ge(001), with zero-point terms added and the lowest of our mechanisms for each, r²SCAN+rVV10 was off by 0.33 eV on average (98% of their mean size), and too low in each. On the same structures the error was 0.26 eV (77%) in HSE06-D3(BJ), 0.21 eV (62%) in rev-vdW-DF2, 0.19 eV (57%) in RPBE. An apparent activation energy of sticking is only a rough measure of the saddle's energy from the gas. RPBE has no dispersion term, so can put a state that dispersion binds, as it does a large adsorbed molecule, far too high. The methods' agreement is therefore also counted without it. A value “on a cluster” is a hybrid's on the slab, corrected to the named method on a cluster that is cut from it, and so isn't independent of that hybrid's."}], "members": [{"member": "(001)-2×1 with rebonded SB steps, at two neighbouring rebonded atoms at a step's foot (bare Si and bare Ge)", "r²SCAN+rVV10": 0.22, "HSE06-D3(BJ)": 0.24, "rev-vdW-DF2": 0.25, "RPBE": 0.1}, {"member": "(001)-2×1, at the two atoms of one dimer (bare Si and bare Ge)", "r²SCAN+rVV10": 0.23, "HSE06-D3(BJ)": 0.21, "rev-vdW-DF2": 0.27, "RPBE": 0.35, "ωB97M-V": 0.28}, {"member": "(110), at two bonded surface atoms (bare Si and bare Ge)", "r²SCAN+rVV10": 0.27, "CCSD(T) on a cluster": 0.37, "HSE06-D3(BJ)": 0.29, "rev-vdW-DF2": 0.32, "RPBE": 0.48, "ωB97M-V on a cluster": 0.33}], "agreement": {"margin": 0.03, "all methods but RPBE and CCSD(T) on a cluster and ωB97M-V on a cluster": {"on_each_member's_sign": {"agree": 3, "disagree": 0}, "on_each_pair's_order": {"agree": 2, "disagree": 0, "too_close_to_tell": 1}}, "all methods": {"on_each_member's_sign": {"agree": 3, "disagree": 0}, "on_each_pair's_order": {"agree": 2, "disagree": 0, "too_close_to_tell": 1}}, "HSE06-D3(BJ) against r²SCAN+rVV10": {"on_each_member's_sign": {"agree": 3, "disagree": 0}, "on_each_pair's_order": {"agree": 2, "disagree": 0, "too_close_to_tell": 1}, "mean_difference": 0.00667, "mean_absolute_difference_as_percent_of_the_mean_size": 8.3, "mean_absolute_difference_in_changes_between_members_as_percent_of_their_mean_size": 80.0}, "rev-vdW-DF2 against r²SCAN+rVV10": {"on_each_member's_sign": {"agree": 3, "disagree": 0}, "on_each_pair's_order": {"agree": 2, "disagree": 0, "too_close_to_tell": 1}, "mean_difference": 0.04, "mean_absolute_difference_as_percent_of_the_mean_size": 16.7, "mean_absolute_difference_in_changes_between_members_as_percent_of_their_mean_size": 40.0}, "RPBE against r²SCAN+rVV10": {"on_each_member's_sign": {"agree": 3, "disagree": 0}, "on_each_pair's_order": {"agree": 2, "disagree": 0, "too_close_to_tell": 1}, "mean_difference": 0.07, "mean_absolute_difference_as_percent_of_the_mean_size": 62.5, "mean_absolute_difference_in_changes_between_members_as_percent_of_their_mean_size": 660.0}}}, {"quantity": "the largest rise on the whole way from the reactants to the products, any desorption included, in eV", "methods_and_checks": [{"for": ["(001)-2×1 with rebonded SB steps, at two neighbouring rebonded atoms at a step's foot (bare Si and bare Ge)", "(001)-2×1, at the two atoms of one dimer (bare Si and bare Ge)"], "about": "Plane-wave PAW DFT on slabs in the DFT code, with no zero-point terms. A learned potential proposed the structures, r²SCAN+rVV10 converged them, and any other method is a single point on those. This sort of step missed our check against measurements. Against 3 measured activation energies of hydrides' and HCl's sticking on Si(001) and Ge(001), with zero-point terms added and the lowest of our mechanisms for each, r²SCAN+rVV10 was off by 0.33 eV on average (98% of their mean size), and too low in each. On the same structures the error was 0.26 eV (77%) in HSE06-D3(BJ), 0.21 eV (62%) in rev-vdW-DF2, 0.19 eV (57%) in RPBE. An apparent activation energy of sticking is only a rough measure of the saddle's energy from the gas. RPBE has no dispersion term, so can put a state that dispersion binds, as it does a large adsorbed molecule, far too high. The methods' agreement is therefore also counted without it."}, {"for": ["(110), at two bonded surface atoms (bare Si and bare Ge)"], "about": "Plane-wave PAW DFT on slabs in the DFT code, with no zero-point terms. A learned potential proposed the structures, r²SCAN+rVV10 converged them, and any other method is a single point on those. This sort of step missed our check against measurements. Against 3 measured activation energies of hydrides' and HCl's sticking on Si(001) and Ge(001), with zero-point terms added and the lowest of our mechanisms for each, r²SCAN+rVV10 was off by 0.33 eV on average (98% of their mean size), and too low in each. On the same structures the error was 0.26 eV (77%) in HSE06-D3(BJ), 0.21 eV (62%) in rev-vdW-DF2, 0.19 eV (57%) in RPBE. An apparent activation energy of sticking is only a rough measure of the saddle's energy from the gas. RPBE has no dispersion term, so can put a state that dispersion binds, as it does a large adsorbed molecule, far too high. The methods' agreement is therefore also counted without it. A value “on a cluster” is a hybrid's on the slab, corrected to the named method on a cluster that is cut from it, and so isn't independent of that hybrid's."}], "members": [{"member": "(001)-2×1 with rebonded SB steps, at two neighbouring rebonded atoms at a step's foot (bare Si and bare Ge)", "r²SCAN+rVV10": 0.22, "HSE06-D3(BJ)": 0.24, "rev-vdW-DF2": 0.25, "RPBE": 0.37}, {"member": "(001)-2×1, at the two atoms of one dimer (bare Si and bare Ge)", "r²SCAN+rVV10": 0.23, "HSE06-D3(BJ)": 0.21, "rev-vdW-DF2": 0.27, "RPBE": 0.51, "ωB97M-V": 0.28}, {"member": "(110), at two bonded surface atoms (bare Si and bare Ge)", "r²SCAN+rVV10": 0.27, "CCSD(T) on a cluster": 0.37, "HSE06-D3(BJ)": 0.29, "rev-vdW-DF2": 0.32, "RPBE": 0.73, "ωB97M-V on a cluster": 0.33}], "agreement": {"margin": 0.03, "all methods but RPBE and CCSD(T) on a cluster and ωB97M-V on a cluster": {"on_each_member's_sign": {"agree": 3, "disagree": 0}, "on_each_pair's_order": {"agree": 2, "disagree": 0, "too_close_to_tell": 1}}, "all methods": {"on_each_member's_sign": {"agree": 3, "disagree": 0}, "on_each_pair's_order": {"agree": 2, "disagree": 0, "too_close_to_tell": 1}}, "HSE06-D3(BJ) against r²SCAN+rVV10": {"on_each_member's_sign": {"agree": 3, "disagree": 0}, "on_each_pair's_order": {"agree": 2, "disagree": 0, "too_close_to_tell": 1}, "mean_difference": 0.00667, "mean_absolute_difference_as_percent_of_the_mean_size": 8.3, "mean_absolute_difference_in_changes_between_members_as_percent_of_their_mean_size": 80.0}, "rev-vdW-DF2 against r²SCAN+rVV10": {"on_each_member's_sign": {"agree": 3, "disagree": 0}, "on_each_pair's_order": {"agree": 2, "disagree": 0, "too_close_to_tell": 1}, "mean_difference": 0.04, "mean_absolute_difference_as_percent_of_the_mean_size": 16.7, "mean_absolute_difference_in_changes_between_members_as_percent_of_their_mean_size": 40.0}, "RPBE against r²SCAN+rVV10": {"on_each_member's_sign": {"agree": 3, "disagree": 0}, "on_each_pair's_order": {"agree": 2, "disagree": 0, "too_close_to_tell": 1}, "mean_difference": 0.297, "mean_absolute_difference_as_percent_of_the_mean_size": 123.6, "mean_absolute_difference_in_changes_between_members_as_percent_of_their_mean_size": 620.0}}}, {"quantity": "the saddle's energy from the gas, in eV", "methods_and_checks": [{"for": ["(001)-2×1 with rebonded SB steps, at two neighbouring rebonded atoms at a step's foot (bare Si and bare Ge)", "(001)-2×1, at the two atoms of one dimer (bare Si and bare Ge)"], "about": "Plane-wave PAW DFT on slabs in the DFT code, with no zero-point terms. A learned potential proposed the structures, r²SCAN+rVV10 converged them, and any other method is a single point on those. This sort of step missed our check against measurements. Against 3 measured activation energies of hydrides' and HCl's sticking on Si(001) and Ge(001), with zero-point terms added and the lowest of our mechanisms for each, r²SCAN+rVV10 was off by 0.33 eV on average (98% of their mean size), and too low in each. On the same structures the error was 0.26 eV (77%) in HSE06-D3(BJ), 0.21 eV (62%) in rev-vdW-DF2, 0.19 eV (57%) in RPBE. An apparent activation energy of sticking is only a rough measure of the saddle's energy from the gas. RPBE has no dispersion term, so can put a state that dispersion binds, as it does a large adsorbed molecule, far too high. The methods' agreement is therefore also counted without it."}, {"for": ["(110), at two bonded surface atoms (bare Si and bare Ge)"], "about": "Plane-wave PAW DFT on slabs in the DFT code, with no zero-point terms. A learned potential proposed the structures, r²SCAN+rVV10 converged them, and any other method is a single point on those. This sort of step missed our check against measurements. Against 3 measured activation energies of hydrides' and HCl's sticking on Si(001) and Ge(001), with zero-point terms added and the lowest of our mechanisms for each, r²SCAN+rVV10 was off by 0.33 eV on average (98% of their mean size), and too low in each. On the same structures the error was 0.26 eV (77%) in HSE06-D3(BJ), 0.21 eV (62%) in rev-vdW-DF2, 0.19 eV (57%) in RPBE. An apparent activation energy of sticking is only a rough measure of the saddle's energy from the gas. RPBE has no dispersion term, so can put a state that dispersion binds, as it does a large adsorbed molecule, far too high. The methods' agreement is therefore also counted without it. A value “on a cluster” is a hybrid's on the slab, corrected to the named method on a cluster that is cut from it, and so isn't independent of that hybrid's."}], "members": [{"member": "(001)-2×1 with rebonded SB steps, at two neighbouring rebonded atoms at a step's foot (bare Si and bare Ge)", "r²SCAN+rVV10": -0.17, "HSE06-D3(BJ)": -0.39, "rev-vdW-DF2": -0.38, "RPBE": 0.37}, {"member": "(001)-2×1, at the two atoms of one dimer (bare Si and bare Ge)", "r²SCAN+rVV10": -0.17, "HSE06-D3(BJ)": -0.33, "rev-vdW-DF2": -0.12, "RPBE": 0.51, "ωB97M-V": -0.25}, {"member": "(110), at two bonded surface atoms (bare Si and bare Ge)", "r²SCAN+rVV10": -0.09, "CCSD(T) on a cluster": -0.07, "HSE06-D3(BJ)": -0.24, "rev-vdW-DF2": -0.04, "RPBE": 0.73, "ωB97M-V on a cluster": -0.16}], "agreement": {"margin": 0.03, "all methods but RPBE and CCSD(T) on a cluster and ωB97M-V on a cluster": {"on_each_member's_sign": {"agree": 3, "disagree": 0}, "on_each_pair's_order": {"agree": 2, "disagree": 0, "too_close_to_tell": 1}}, "all methods": {"on_each_member's_sign": {"agree": 0, "disagree": 3}, "on_each_pair's_order": {"agree": 2, "disagree": 0, "too_close_to_tell": 1}}, "HSE06-D3(BJ) against r²SCAN+rVV10": {"on_each_member's_sign": {"agree": 3, "disagree": 0}, "on_each_pair's_order": {"agree": 2, "disagree": 0, "too_close_to_tell": 1}, "mean_difference": -0.177, "mean_absolute_difference_as_percent_of_the_mean_size": 123.3, "mean_absolute_difference_in_changes_between_members_as_percent_of_their_mean_size": 87.5}, "rev-vdW-DF2 against r²SCAN+rVV10": {"on_each_member's_sign": {"agree": 3, "disagree": 0}, "on_each_pair's_order": {"agree": 2, "disagree": 0, "too_close_to_tell": 1}, "mean_difference": -0.0367, "mean_absolute_difference_as_percent_of_the_mean_size": 72.1, "mean_absolute_difference_in_changes_between_members_as_percent_of_their_mean_size": 325.0}, "RPBE against r²SCAN+rVV10": {"on_each_member's_sign": {"agree": 0, "disagree": 3}, "on_each_pair's_order": {"agree": 2, "disagree": 0, "too_close_to_tell": 1}, "mean_difference": 0.68, "mean_absolute_difference_as_percent_of_the_mean_size": 474.4, "mean_absolute_difference_in_changes_between_members_as_percent_of_their_mean_size": 350.0}}}, {"quantity": "the adsorption energy, in eV", "methods_and_checks": [{"for": ["(001)-2×1 with rebonded SB steps, at two neighbouring rebonded atoms at a step's foot (bare Si and bare Ge)", "(001)-2×1, at the two atoms of one dimer (bare Si and bare Ge)"], "about": "Plane-wave PAW DFT on slabs in the DFT code, with no zero-point terms. A learned potential proposed the structures, r²SCAN+rVV10 converged them, and any other method is a single point on those. This sort of step missed our check against measurements. Against 3 measured activation energies of hydrides' and HCl's sticking on Si(001) and Ge(001), with zero-point terms added and the lowest of our mechanisms for each, r²SCAN+rVV10 was off by 0.33 eV on average (98% of their mean size), and too low in each. On the same structures the error was 0.26 eV (77%) in HSE06-D3(BJ), 0.21 eV (62%) in rev-vdW-DF2, 0.19 eV (57%) in RPBE. An apparent activation energy of sticking is only a rough measure of the saddle's energy from the gas. RPBE has no dispersion term, so can put a state that dispersion binds, as it does a large adsorbed molecule, far too high. The methods' agreement is therefore also counted without it."}, {"for": ["(110), at two bonded surface atoms (bare Si and bare Ge)"], "about": "Plane-wave PAW DFT on slabs in the DFT code, with no zero-point terms. A learned potential proposed the structures, r²SCAN+rVV10 converged them, and any other method is a single point on those. This sort of step missed our check against measurements. Against 3 measured activation energies of hydrides' and HCl's sticking on Si(001) and Ge(001), with zero-point terms added and the lowest of our mechanisms for each, r²SCAN+rVV10 was off by 0.33 eV on average (98% of their mean size), and too low in each. On the same structures the error was 0.26 eV (77%) in HSE06-D3(BJ), 0.21 eV (62%) in rev-vdW-DF2, 0.19 eV (57%) in RPBE. An apparent activation energy of sticking is only a rough measure of the saddle's energy from the gas. RPBE has no dispersion term, so can put a state that dispersion binds, as it does a large adsorbed molecule, far too high. The methods' agreement is therefore also counted without it. A value “on a cluster” is a hybrid's on the slab, corrected to the named method on a cluster that is cut from it, and so isn't independent of that hybrid's."}], "members": [{"member": "(001)-2×1 with rebonded SB steps, at two neighbouring rebonded atoms at a step's foot (bare Si and bare Ge)", "r²SCAN+rVV10": -0.39, "HSE06-D3(BJ)": -0.63, "rev-vdW-DF2": -0.63, "RPBE": 0.26}, {"member": "(001)-2×1, at the two atoms of one dimer (bare Si and bare Ge)", "r²SCAN+rVV10": -0.39, "HSE06-D3(BJ)": -0.54, "rev-vdW-DF2": -0.39, "RPBE": 0.16, "ωB97M-V": -0.52}, {"member": "(110), at two bonded surface atoms (bare Si and bare Ge)", "r²SCAN+rVV10": -0.36, "CCSD(T) on a cluster": -0.44, "HSE06-D3(BJ)": -0.53, "rev-vdW-DF2": -0.36, "RPBE": 0.25, "ωB97M-V on a cluster": -0.49}], "agreement": {"margin": 0.03, "all methods but RPBE and CCSD(T) on a cluster and ωB97M-V on a cluster": {"on_each_member's_sign": {"agree": 3, "disagree": 0}, "on_each_pair's_order": {"agree": 0, "disagree": 0, "too_close_to_tell": 3}}, "all methods": {"on_each_member's_sign": {"agree": 0, "disagree": 3}, "on_each_pair's_order": {"agree": 0, "disagree": 1, "too_close_to_tell": 2}}, "HSE06-D3(BJ) against r²SCAN+rVV10": {"on_each_member's_sign": {"agree": 3, "disagree": 0}, "on_each_pair's_order": {"agree": 0, "disagree": 0, "too_close_to_tell": 3}, "mean_difference": -0.187, "mean_absolute_difference_as_percent_of_the_mean_size": 49.1, "mean_absolute_difference_in_changes_between_members_as_percent_of_their_mean_size": null}, "rev-vdW-DF2 against r²SCAN+rVV10": {"on_each_member's_sign": {"agree": 3, "disagree": 0}, "on_each_pair's_order": {"agree": 0, "disagree": 0, "too_close_to_tell": 3}, "mean_difference": -0.08, "mean_absolute_difference_as_percent_of_the_mean_size": 21.1, "mean_absolute_difference_in_changes_between_members_as_percent_of_their_mean_size": null}, "RPBE against r²SCAN+rVV10": {"on_each_member's_sign": {"agree": 0, "disagree": 3}, "on_each_pair's_order": {"agree": 0, "disagree": 0, "too_close_to_tell": 3}, "mean_difference": 0.603, "mean_absolute_difference_as_percent_of_the_mean_size": 158.8, "mean_absolute_difference_in_changes_between_members_as_percent_of_their_mean_size": null}}}, {"quantity": "the reaction energy, in eV", "methods_and_checks": [{"for": ["(001)-2×1 with rebonded SB steps, at two neighbouring rebonded atoms at a step's foot (bare Si and bare Ge)", "(001)-2×1, at the two atoms of one dimer (bare Si and bare Ge)"], "about": "Plane-wave PAW DFT on slabs in the DFT code, with no zero-point terms. A learned potential proposed the structures, r²SCAN+rVV10 converged them, and any other method is a single point on those. This sort of step missed our check against measurements. Against 3 measured activation energies of hydrides' and HCl's sticking on Si(001) and Ge(001), with zero-point terms added and the lowest of our mechanisms for each, r²SCAN+rVV10 was off by 0.33 eV on average (98% of their mean size), and too low in each. On the same structures the error was 0.26 eV (77%) in HSE06-D3(BJ), 0.21 eV (62%) in rev-vdW-DF2, 0.19 eV (57%) in RPBE. An apparent activation energy of sticking is only a rough measure of the saddle's energy from the gas. RPBE has no dispersion term, so can put a state that dispersion binds, as it does a large adsorbed molecule, far too high. The methods' agreement is therefore also counted without it."}, {"for": ["(110), at two bonded surface atoms (bare Si and bare Ge)"], "about": "Plane-wave PAW DFT on slabs in the DFT code, with no zero-point terms. A learned potential proposed the structures, r²SCAN+rVV10 converged them, and any other method is a single point on those. This sort of step missed our check against measurements. Against 3 measured activation energies of hydrides' and HCl's sticking on Si(001) and Ge(001), with zero-point terms added and the lowest of our mechanisms for each, r²SCAN+rVV10 was off by 0.33 eV on average (98% of their mean size), and too low in each. On the same structures the error was 0.26 eV (77%) in HSE06-D3(BJ), 0.21 eV (62%) in rev-vdW-DF2, 0.19 eV (57%) in RPBE. An apparent activation energy of sticking is only a rough measure of the saddle's energy from the gas. RPBE has no dispersion term, so can put a state that dispersion binds, as it does a large adsorbed molecule, far too high. The methods' agreement is therefore also counted without it. A value “on a cluster” is a hybrid's on the slab, corrected to the named method on a cluster that is cut from it, and so isn't independent of that hybrid's."}], "members": [{"member": "(001)-2×1 with rebonded SB steps, at two neighbouring rebonded atoms at a step's foot (bare Si and bare Ge)", "r²SCAN+rVV10": -2.44, "HSE06-D3(BJ)": -2.7, "rev-vdW-DF2": -2.42, "RPBE": -1.66}, {"member": "(001)-2×1, at the two atoms of one dimer (bare Si and bare Ge)", "r²SCAN+rVV10": -2.25, "HSE06-D3(BJ)": -2.48, "rev-vdW-DF2": -2.04, "RPBE": -1.19, "ωB97M-V": -2.44}, {"member": "(110), at two bonded surface atoms (bare Si and bare Ge)", "r²SCAN+rVV10": -2.11, "CCSD(T) on a cluster": -2.25, "HSE06-D3(BJ)": -2.33, "rev-vdW-DF2": -1.87, "RPBE": -0.94, "ωB97M-V on a cluster": -2.27}], "agreement": {"margin": 0.03, "all methods but RPBE and CCSD(T) on a cluster and ωB97M-V on a cluster": {"on_each_member's_sign": {"agree": 3, "disagree": 0}, "on_each_pair's_order": {"agree": 3, "disagree": 0}}, "all methods": {"on_each_member's_sign": {"agree": 3, "disagree": 0}, "on_each_pair's_order": {"agree": 3, "disagree": 0}}, "HSE06-D3(BJ) against r²SCAN+rVV10": {"on_each_member's_sign": {"agree": 3, "disagree": 0}, "on_each_pair's_order": {"agree": 3, "disagree": 0}, "mean_difference": -0.237, "mean_absolute_difference_as_percent_of_the_mean_size": 10.4, "mean_absolute_difference_in_changes_between_members_as_percent_of_their_mean_size": 12.1}, "rev-vdW-DF2 against r²SCAN+rVV10": {"on_each_member's_sign": {"agree": 3, "disagree": 0}, "on_each_pair's_order": {"agree": 3, "disagree": 0}, "mean_difference": 0.157, "mean_absolute_difference_as_percent_of_the_mean_size": 6.9, "mean_absolute_difference_in_changes_between_members_as_percent_of_their_mean_size": 66.7}, "RPBE against r²SCAN+rVV10": {"on_each_member's_sign": {"agree": 3, "disagree": 0}, "on_each_pair's_order": {"agree": 3, "disagree": 0}, "mean_difference": 1.0, "mean_absolute_difference_as_percent_of_the_mean_size": 44.3, "mean_absolute_difference_in_changes_between_members_as_percent_of_their_mean_size": 118.2}}}]}